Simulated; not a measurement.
{"formula": "Li4WO5", "space_group": "P-1", "property": "dielectric response", "method": {"name": "r²SCAN perturbation theory, at 0 K", "program": "dft", "known_error": "In our tests against measurements, in r²SCAN, electronic permittivities under 5, in transition metals' compounds, were typically 10% off (4 crystals), and static ones under 20 were 4% off (85, mostly measured at room temperature)."}, "notes": ["The indices and the reflectance, at normal incidence, hold well below the gap and above the vibrations, and the polarisability is by Clausius and Mossotti's relation. A single permittivity is a mean over directions, and the single index and the reflectance follow from the mean electronic permittivity. The principal indices are listed lowest first, and the birefringence is their spread.", "Tensors have x along a and y in the plane of a and b, and a Born tensor is that of the atom at its site's listed position, with a row for each direction of the field. An element's sites are numbered in the structure's order.", "The listed frequencies are harmonic, at Γ and transverse, with each degenerate set given once. Stability away from Γ wasn't calculated.", "The values leave out spin–orbit coupling.", "The remaining notes are on the crystal's structure and ground state.", "In a wide-gap oxide of Ti, V, Nb, Ta, Mo or W, the gap in r²SCAN is typically 0 to 15% below the measured edge of absorption, by our tests."], "caution": "The crystal's structure or ground state is in some doubt; see the notes after the results.", "values": {"static_permittivity": 18.7, "electronic_permittivity": 3.69, "ionic_permittivity": 15.0, "refractive_index": 1.92, "principal_refractive_indices": [1.858, 1.947, 1.958], "birefringence": 0.101, "reflectance_below_the_gap": 0.1, "electronic_polarisability_Å3_per_formula_unit": 9.99, "static_permittivity_tensor": [[17.4, -1.4, 0.3], [-1.4, 16.8, 1.9], [0.3, 1.9, 21.9]], "electronic_permittivity_tensor": [[3.73, 0.13, -0.02], [0.13, 3.53, 0.08], [-0.02, 0.08, 3.81]], "born_charges_e": [{"site": "Li1", "mean": 0.97, "tensor": [[1.54, -0.26, 0.09], [-0.02, 0.54, 0.11], [0.05, 0.14, 0.83]]}, {"site": "Li2", "mean": 1.21, "tensor": [[0.77, -0.1, -0.36], [-0.08, 1.47, -0.13], [-0.38, -0.17, 1.4]]}, {"site": "Li3", "mean": 1.28, "tensor": [[1.19, 0.05, 0.16], [0.07, 1.52, -0.09], [0.25, -0.21, 1.14]]}, {"site": "Li4", "mean": 1.03, "tensor": [[1.28, 0.01, -0.02], [-0.02, 0.53, 0.25], [0, 0.22, 1.27]]}, {"site": "Li5", "mean": 1.15, "tensor": [[1.05, 0.14, -0.02], [-0.03, 1.54, -0.23], [-0.07, -0.11, 0.85]]}, {"site": "W", "mean": 5.83, "tensor": [[5.93, 0.48, -0.08], [0.49, 5.21, 0.33], [-0.11, 0.37, 6.35]]}, {"site": "O1", "mean": -2.08, "tensor": [[-2.82, -1.01, 0.24], [-0.84, -1.94, 0.2], [0.22, 0.09, -1.49]]}, {"site": "O2", "mean": -2.04, "tensor": [[-1.77, 0.32, -0.7], [0.2, -1.54, 0.46], [-0.86, 0.69, -2.81]]}, {"site": "O3", "mean": -2.09, "tensor": [[-2.71, -0.9, 0.27], [-0.83, -2.0, 0.1], [0.3, 0.17, -1.57]]}, {"site": "O4", "mean": -2.21, "tensor": [[-1.63, 0.43, -0.2], [0.36, -1.96, -0.32], [-0.14, -0.4, -3.05]]}, {"site": "O5", "mean": -1.95, "tensor": [[-1.67, 0.68, 0.48], [0.66, -2.36, -0.68], [0.58, -0.81, -1.82]]}], "infrared_active_frequencies_cm-1": [146, 172, 227, 237, 250, 269, 276, 279, 280, 319, 320, 336, 346, 354, 370, 381, 409, 413, 414, 433, 455, 462, 474, 489, 504, 600, 635, 695, 749, 820], "permittivity_that_each_adds": [2.06, 1.3, 1.36, 1.11, 0.43, 1.08, 0.54, 0.33, 0.98, 0.98, 0.97, 0.2, 0.48, 0.74, 0.32, 0.33, 0.12, 0.08, 0.14, 0.24, 0.09, 0.02, 0.17, 0.13, 0.02, 0.27, 0.28, 0.06, 0.13, 0.04], "other_optical_frequencies_cm-1": [68, 133, 185, 192, 246, 261, 274, 292, 295, 323, 332, 344, 357, 369, 391, 400, 406, 453, 465, 476, 500, 518, 570, 606, 723, 728, 839], "highest_polar_longitudinal_frequency_cm-1": 858}, "structure": {"cell": {"a": 5.059, "b": 5.094, "c": 7.703, "alpha": 108.5, "beta": 101.8, "gamma": 101.29}, "sites": [["Li", "1a", 0, 0, 0], ["Li", "1f", 0.5, 0, 0.5], ["Li", "2i", 0.0703, 0.1929, 0.6977], ["Li", "2i", 0.1945, 0.3846, 0.3893], ["Li", "2i", 0.2788, 0.5965, 0.0982], ["W", "2i", 0.3917, 0.7795, 0.7821], ["O", "2i", 0.0737, 0.6094, 0.8451], ["O", "2i", 0.1663, 0.8118, 0.5722], ["O", "2i", 0.2779, 0.0107, 0.249], ["O", "2i", 0.3684, 0.1752, 0.9583], ["O", "2i", 0.4494, 0.4313, 0.664]], "relaxed_in": "r²SCAN", "starting_structure": "a calculated one from the Open Quantum Materials Database"}, "ground_state": {"method": "r²SCAN", "program": "dft", "energy_above_hull_meV_per_atom": 0, "magnetic_order": "none"}, "notes_on_the_results": {"notes": ["Of the 15.0 that the ions add to the mean permittivity, 2.06 comes from the vibration at 146 cm⁻¹ (kinetic energy 89% Li), 1.36 from that at 227 cm⁻¹ (59% Li, 29% O and 12% W) and 1.30 from that at 172 cm⁻¹ (86% Li). The polar vibrations' mean frequency, weighted by what each adds and taken over inverse squares, is 233 cm⁻¹.", "The lowest optical vibration's kinetic energy is 85% W and 10% O, and the highest one's 96% O.", "The structure's symmetry forbids piezoelectricity.", "The remaining notes are on the crystal's structure and ground state.", "Learned potentials relaxed some other structures of this formula and put them higher, and DFT didn't calculate them, so one may still be lower."]}, "run_times": {"this_property": ["r²SCAN DFPT Γ-point phonons, permittivity and Born charges with their ground state (20 atoms, 72 k-points, further k-points of its own for the field's response): 46 s on 16 vCPUs (AMD EPYC)."]}}